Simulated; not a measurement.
{"formula": "Rb4SrMn3F12", "space_group": "Im-3m", "property": "magnetic ground state among collinear orders", "method": {"name": "r²SCAN+U (U = 1.7 eV on Mn)", "program": "dft", "known_error": "On oxides and halides with a U in our tests, it told rightly whether a magnet has a net moment or is an antiferromagnet in 158 of 184, missed measured ordered moments by 0.3 μB on average, and gave an order to 10 of 11 that really have none. Its competing phases and elements may have used any of our builds. Put on one zero, their energies agreed within 0.13 meV per atom in nine of ten, but about one magnetic run in fifty ended in another state."}, "notes": ["The moments are spins alone, and a site's is that within a sphere whose radius is about 0.4 of its atom's shortest bond.", "In our tests on five chlorides and bromides, the gap in r²SCAN with a U was up to 1.5 eV too narrow. We have tested no fluoride, whose gap may be several eV too narrow."], "caution": "Some of these results are doubtful; see the notes after them.", "values": {"magnetic_order": "antiferromagnetic", "kind_of_order_is_decided_in_this_method": true, "net_moment_μB_per_formula_unit": 0.0, "site_moments_μB": {"Mn": [4.18, -4.18]}, "list_of_orders": [{"order": "the ground state's order (spins opposed in all of the Mn–Mn pairs at 4.36 Å)", "energy_meV_per_magnetic_atom": -17.0}, {"order": "spins opposed in 2/3 of the Mn–Mn pairs at 4.36 Å", "energy_meV_per_magnetic_atom": -11.5}, {"order": "spins opposed in 1/3 of the Mn–Mn pairs at 4.36 Å", "energy_meV_per_magnetic_atom": -5.8}, {"order": "parallel spins", "energy_meV_per_magnetic_atom": 0}]}, "structure": {"cell": {"a": 8.725}, "sites": [["Rb", "8c", 0.25, 0.25, 0.25], ["Sr", "2a", 0, 0, 0], ["Mn", "6b", 0, 0.5, 0.5], ["F", "12d", 0.25, 0, 0.5], ["F", "12e", 0.2661, 0, 0]], "relaxed_in": "r²SCAN+U (U = 1.7 eV on Mn)", "starting_structure": "a calculated one from the Alexandria database"}, "ground_state": {"method": "r²SCAN+U", "program": "dft", "energy_above_hull_meV_per_atom": 33}, "notes_on_the_results": {"notes": ["By their coarse meshes of k-points, the list's energies can be several meV off.", "Spins are opposed in all of the Mn–Mn pairs at 4.36 Å and in none at 6.17 Å. The spins form alternating (111) layers, 2.5 Å apart. The pairs that F bridges at over 140° are Mn–F–Mn at 4.36 Å (180°), all opposed.", "This is the lowest state found from four collinear starts. The list's distances and energies, per Mn, are from rougher runs with fewer k-points, on the structure relaxed from parallel spins. With the full k-points, and relaxed only where that promised a gain, this state lies 17.0 meV per Mn below parallel spins. Relaxing this order promised next to no gain, so its structure is the one to which the parallel start relaxed."]}}